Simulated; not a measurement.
{"formula": "La2OS2", "space_group": "P2_1/c", "property": "large polarons", "method": {"name": "r²SCAN, by Fröhlich's model and Feynman's solution of it, from the band masses, the Born charges and the vibrations at Γ", "program": "dft", "known_error": "In our tests on six simple semiconductors and halides, the electrons' coupling lay within 20% of the value that follows from measurements in five (listed by Devreese, arXiv:cond-mat/0004497) and was half of it in CuCl (whose measured phonon we took from memory), and holes, edges of d or f bands and compounds of Pb, Bi or Po weren't tested."}, "notes": ["Masses are in electron masses, at the polar phonons' energy from each band edge, and α is the Fröhlich coupling. The model leaves out short-range forces, which can trap a carrier whatever its α.", "Here k is in the reciprocal vectors of the cell that is given.", "The remaining notes are on the crystal's structure and ground state.", "The gap in r²SCAN is typically 20 to 30% too narrow, by our tests."], "caution": "The crystal's structure or ground state is in some doubt; see the notes after the results.", "structure": {"cell": {"a": 8.712, "b": 7.338, "c": 7.202, "beta": 98.09}, "sites": [["La", "4e", 0.083, 0.1306, 0.3098], ["La", "4e", 0.3606, 0.5558, 0.2474], ["O", "4e", 0.117, 0.0876, 0.65], ["S", "4e", 0.1717, 0.6522, 0.554], ["S", "4e", 0.421, 0.2269, 0.4731]], "relaxed_in": "r²SCAN", "starting_structure": "a calculated one from the Materials Project"}, "values": {"electron_frohlich_coupling": 3.07, "electron_polaron_binding_meV": 139, "electron_polaron_mass_m_e": null, "hole_frohlich_coupling": null, "hole_polaron_binding_meV": null, "hole_polaron_mass_m_e": null, "mean_longitudinal_polar_phonon_meV": 43}, "ground_state": {"method": "r²SCAN", "program": "dft", "energy_above_hull_meV_per_atom": 0, "magnetic_order": "none"}, "notes_on_the_results": {"notes": ["ε∞ is 5.74 and ε₀ is 19.1, and 1/ε∞ − 1/ε₀, as a mean over directions, is 0.122. The longitudinal polar modes that screen most lie between 31 and 54 meV.", "Electrons, at a point near k = (0.49, 0.39, −0.01): the conductivity mass is 2.1, and α uses ⟨√m⟩² = 2.0. Summed over the polar modes, α is 3.07, and with a mean phonon of 43 meV the length √(ħ/2mω) is 6.7 Å. The polaron is bound by 139 meV, and its mass is 4.4. With the band's anisotropy, the coupling adds to the polaron's mass, to first order, as α = 3.58 would in a round band. By direction and band, the masses run from about 1.0 to 6.8 or more, so one mass stands for them only roughly. The band is no ellipsoid, and by a rough estimate its warping could change the polaron's mass by a tenth to a fifth. By another interpolation of the bands, summed over the whole zone with any other valleys, the conductivity mass is about 1.8 instead, so the polaron's mass counts as no value.", "Holes, at Γ: the conductivity mass is 1.4, and α uses ⟨√m⟩² = 1.7. Summed over the polar modes, α is 2.90, and with a mean phonon of 43 meV the length √(ħ/2mω) is 7.1 Å. The polaron is bound by 131 meV, and its mass is 3.8. With the band's anisotropy, the coupling adds to the polaron's mass, to first order, as α = 4.60 would in a round band. By direction and band, the masses run from about 0.41 to 17 or more, so one mass stands for them only roughly. The conductivity mass and the polaron's mass are unsure, since they depend on how the band is interpolated and averaged between the calculated directions. The band is no ellipsoid, and by a rough estimate its warping could change the polaron's mass by over a fifth. None of these numbers for the holes counts as a value, since in some directions their band turns back short of the energy at which its mass is fitted, so that the fitted masses jump from one direction to the next.", "Each band within 0.12 eV of an edge is calculated out to 0.4 Å⁻¹ from it, and interpolated smoothly between the calculated directions. The conductivity mass is from the carriers' mean squared speed in those bands, by Boltzmann's weights. Their kT is set to two fifths of the phonons' energy, so that a parabolic band's current would be carried at that energy.", "For the coupling and the range of masses, a band is taken as a parabola in each direction, which understates α and the polaron's mass where it flattens further out. Where it doesn't reach the phonons' energy, the parabola is fitted where it comes nearest to that, and is rough. In the coupling, a split-off band counts by its Boltzmann factor at 300 K, or is left out if it's over 0.04 eV away and flat in some direction. A polaron's mass is the conductivity mass times the factor that Feynman's whole solution gives for the ellipsoid that best fits its band.", "The remaining notes are on the crystal's structure and ground state.", "Learned potentials relaxed some other structures of this formula and put them higher, and DFT didn't calculate them, so one may still be lower."]}, "run_times": {"this_property": ["r²SCAN DFPT Γ-point phonons, permittivity and Born charges with their ground state (20 atoms, 36 k-points, further k-points of its own for the field's response): 75 s on 16 vCPUs (AMD EPYC).", "r²SCAN single point with band energies, 2 runs (20 atoms, 24 k-points): 15 s (bands at 105 k-points) and 65 s (bands at 393 k-points) on 16 vCPUs.", "r²SCAN single point with band energies, 4 runs (20 atoms, 24 k-points): from 22 s (bands at 1 k-point) to 34 s (bands at 10 k-points) on 4 vCPUs (Intel Xeon), summing to 1.9 min.", "Together these used 49 vCPU-minutes."]}}